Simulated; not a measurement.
{"formula": "Pb0.633Cr0.367Te", "space_group": "Fm-3m", "property": "random alloy", "of": {"alloy": "Pb1-xCrxTe", "x": 0.367}, "method": {"name": "r²SCAN+rVV10 on a special quasirandom cell of 60 atoms, at 0 K and without the entropy of mixing", "program": "The DFT code, and icet 4.0 for the arrangement", "known_error": "We have no test on such alloys, and in our tests on eight alloys of two metals, the mixing energy missed the measured or fitted one by 17 meV per atom on average, and by 48 in Cu–Au."}, "notes": ["The cell's spins were started in the ferromagnetic order that was found for CrTe. No other start was tried, so a lower state may exist, and a real alloy's spins may be disordered. The mixing energy is taken from each end member's own lowest state, which for PbTe has no moments.", "In our tests on metals, r²SCAN made strong magnets' moments 14% too large on average, and gave moments to many that have no magnetic order, which can also shift a mixing energy.", "Without a U, r²SCAN's gap in a compound with moments on an open d shell can be several times too narrow, or missing.", "The distances are means over each shared site's 6 nearest atoms."], "structure": {"cell": {"a": 6.223}, "sites": [[{"Pb": 0.633, "Cr": 0.367}, "4a", 0, 0, 0], ["Te", "4b", 0.5, 0.5, 0.5]], "relaxed_in": "r²SCAN+rVV10", "starting_structure": "one between the relaxed PbTe and CrTe, both begun in the structure of PbTe, which is a measured one from the Crystallography Open Database"}, "values": {"mixing_energy_meV_per_atom": 76.3, "interaction_parameter_eV_per_shared_site": 0.657, "formation_energy_eV_per_atom": -0.363, "net_spin_moment_μB_per_atom": 0.73, "mean_sizes_of_spin_moments_in_atomic_spheres_μB": {"Cr": 3.83, "Te": 0.09}, "density_g_per_cm3": 7.66, "volume_Å3_per_atom": 30.12, "volume_above_vegards_law_percent": 1.0, "mean_nearest_neighbour_distances_Å": {"Pb–Te": 3.22, "Cr–Te": 2.96}}, "ground_state": {"method": "r²SCAN+rVV10", "program": "dft", "energy_above_hull_meV_per_atom": 94}, "notes_on_the_results": {"notes": ["The cell has no gap in r²SCAN+rVV10, so HSE06 wasn't run.", "Among measured and predicted phases the hull is of PbTe (Fm-3m), Cr3Te4 (C2/m) and Cr, and lies 18 meV per atom below the end members in this structure, from which the mixing energy is taken.", "The mixing energy takes the end members on the cell's own k-points, and would be 76.6 meV per atom with them on their usual meshes. In our tests on small cells of metals, the k-points left errors of up to 4 meV per atom in the mixing energy.", "The structure is the supercell's average, in PbTe's symmetry, and the atoms lie up to 0.47 Å from its sites. A learned potential took the relaxation's first steps, and DFT finished it.", "The formation energy is relative to antiferromagnetic bcc Cr, fcc Pb and trigonal Te."]}, "run_times": {"this_property": ["r²SCAN+rVV10 single point, 3 runs (2 atoms): from 5 s (5×5×5 k-mesh, spin-polarised) to 10 s (8×8×8 k-mesh) on 4 vCPUs (Intel Xeon), summing to 20 s.", "r²SCAN+rVV10 relaxation (2 atoms, 5×5×5 k-mesh, 5 steps): 11 s on 4 vCPUs (Intel Xeon).", "r²SCAN+rVV10 single point with band energies, 2 runs (2 atoms, 5×5×5 k-mesh): 6 s (bands at 13 k-points) and 7 s (bands at 47 k-points) on 4 vCPUs (Intel Xeon).", "r²SCAN+rVV10+SOC single point with band energies, 2 runs (2 atoms, 5×5×5 k-mesh): 5 s (with a search for the band edges over many further k-points) and 10 s (bands at 9 k-points) on 4 vCPUs (Intel Xeon).", "The learned potential PET-OMat, first guess at the structure, which DFT may not use (2 atoms): 7 s on 4 vCPUs (AMD EPYC).", "r²SCAN+rVV10 single point, 11 runs: from 5 s (2 atoms, 6×6×6 k-mesh, spin-polarised) to 42 s (2 atoms, 1,920 k-points, spin-polarised) on 4 vCPUs, summing to 2.3 min.", "r²SCAN+rVV10 single point, 4 runs (spin-polarised): from 6 s (8 atoms, 432 k-points, light settings) to 9.3 min (60 atoms, 4×4×4 k-mesh) on 16 vCPUs (Intel Xeon), summing to 9.8 min.", "r²SCAN+rVV10 relaxation, 3 runs (2 atoms, spin-polarised): from 8 s (9×9×9 k-mesh, 2 steps) to 13 s (8×8×8 k-mesh, 5 steps) on 4 vCPUs (Intel Xeon), summing to 33 s.", "r²SCAN+rVV10 relaxation, 5 runs (spin-polarised): from 7 s (2 atoms, 17×17×17 k-mesh, 2 steps) to 18 min (60 atoms, 3×3×3 k-mesh, 6 steps) on 16 vCPUs (Intel Xeon), summing to 19 min.", "r²SCAN+rVV10 single point with band energies, 2 runs (2 atoms, 17×17×17 k-mesh, spin-polarised): 12 s (bands at 5 k-points) and 17 s (bands at 145 k-points) on 4 vCPUs (Intel Xeon).", "The learned potential PET-OMat, relaxations of the shaken end members, with the choice of their supercell (60 atoms): 49 s on 4 vCPUs (AMD EPYC).", "icet and the learned potential PET-OMat, search for a special quasirandom structure, and its relaxation to start DFT from (60 atoms): 48 s on 4 vCPUs (AMD EPYC).", "Together these used 8.1 vCPU-hours.", "Of these, the runs added for a random alloy's supercell (methods run: r²SCAN+rVV10, a learned potential) used 8.1 vCPU-hours.", "A calculation may also rest on runs that weren't added for it.", "Its runs, timed or not, include those on its pure end members."]}}